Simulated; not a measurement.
{"formula": "AlTaO4", "space_group": "I4_1md", "property": "point defect", "of": {"defect": "Cl on O's site", "site": ["O", "8b", 0, 0.1997, 0.2486]}, "method": {"name": "HSE06 supercell at one k-point, with the atoms held where r²SCAN left them after a search in PBEsol, and corrected for its size", "program": "VASP 6.6.1, with our DFT code for the band gap and the permittivities, and pydefect 0.10.1 for the correction"}, "notes": ["Charges from +1 to −1 were calculated, in a supercell of 96 atoms whose images lie 10.9 Å apart. There, at one mean-value k-point, away from Γ, VASP relaxed eleven defect structures with PBEsol, and then, with r²SCAN, the best at each charge that the defect held. A relaxation stops, often at its first step in the second functional, once it is predicted to gain under 4 meV more in the first or 8 meV in the second, and that gain is counted. One that runs out of steps may have up to 50 meV left. The size correction (after Kumagai and Oba) uses a static permittivity of 18 to 35 by axis. Of two sites it is on the one that is lowest at a charge of +1, by 0.83 eV in PBEsol. Its other charges were started only there, and on another site its levels may differ.", "Only the nearest neighbours are listed, so longer bonds may be left out.", "In such a compound of Ta, HSE06's gap may be too wide as well as too narrow, and the levels' depths err with it.", "The remaining notes are on the crystal's structure and ground state.", "In a wide-gap oxide of Ti, V, Nb, Ta, Mo or W, the gap in r²SCAN is typically 0 to 15% below the measured edge of absorption, by our tests."], "caution": "Some of these results are doubtful; see the notes after them.", "values": {"host_band_gap_eV": 4.28, "stable_charges": [1, 0], "further_charges_may_be_stable": true, "transition_levels": [{"charges": "+1/0", "above_valence_band_eV": 3.8, "below_conduction_band_eV": 0.47}]}, "structure": {"cell": {"a": 6.468, "c": 5.914}, "sites": [["Al", "4a", 0, 0, 0], ["Ta", "4a", 0, 0, 0.4895], ["O", "8b", 0, 0.1941, 0.7623], ["O", "8b", 0, 0.1997, 0.2486]], "relaxed_in": "r²SCAN", "starting_structure": "a calculated one from the Alexandria database"}, "ground_state": {"method": "r²SCAN", "program": "our DFT code", "energy_above_hull_meV_per_atom": 42, "magnetic_order": "none"}, "notes_on_the_results": {"notes": ["VASP then ran HSE06 on three of the defect's structures and on the perfect cell, with the atoms held. Those are the states that were stable in r²SCAN or might become so, and the hybrid hasn't tested any other charge. The valence-band top is the perfect cell's highest level, moved by r²SCAN's step from its k-point to the true top, and the gap of 4.3 eV is HSE06's by our DFT code. These values leave out spin–orbit coupling, which narrows the ground state's gap by 0.03 eV.", "As the Fermi level rises through the gap, the defect's charge goes from +1 to 0. (+1/0) lies 3.80 eV above the valence-band top and 0.47 eV below the conduction-band bottom. No negative state was found to be stable in the gap (but no starting structure put a second electron into the first one's distortion).", "Counting from the valence-band top, the study from r²SCAN's energies, in the same gap, has (+1/0) at 3.55 eV. That study's energy at a charge of 0 isn't plain r²SCAN's, whose self-interaction tends to spread a carrier. The trapped electron's energy is taken from its orbital, as calculated in the same structure without that carrier.", "At a charge of +1, it has 2 Al at 2.20 to 2.22 Å and 1 Ta at 2.38 Å, where O had 1 Ta at 1.92 Å and 2 Al at 1.95 Å. At a charge of 0, with one unpaired electron and 62% of the atoms' spin on one Ta, it has 2 Al at 2.22 Å and 1 Ta at 2.37 Å, where O had 1 Ta at 1.92 Å and 2 Al at 1.95 Å.", "With self-interaction taken out, the study in r²SCAN traps an electron 0.72 eV from the conduction-band bottom, at a charge of 0. Methods can differ by half an eV or more on such a carrier, even on one structure.", "At a charge of −1 the extra electrons spread widely from each of the search's usual starting structures that settled in PBEsol, whose conduction band lies too low. So four distorted starting structures were relaxed again at a k-point where that band lies 0.06 eV higher. None gave a settled structure with those electrons localised in the gap. A DX centre isn't ruled out.", "The remaining notes are on the crystal's structure and ground state.", "The crystal lies 42 meV per atom above another structure of this formula, a measured one (COD 9004254) in space group Pbcn."], "on_the_method": {"known_error": "Twenty donors' levels were 0.13 eV from measured ones on average, but the eight deeper than 0.1 eV were 0.3 off and the worst 1.2."}}, "run_times": {"this_property": ["Our DFT code, r²SCAN single point (12 atoms, 72 k-points): 15 s on 4 vCPUs (Intel Xeon).", "Our DFT code, HSE06 single point (12 atoms, 45 k-points): 11 s on 16 vCPUs (AMD EPYC).", "Our DFT code, r²SCAN single point with band energies (12 atoms, 192 k-points, bands at 4 k-points): 7 s on 4 vCPUs (Intel Xeon).", "Our DFT code, r²SCAN DFPT Γ-point phonons, permittivity and Born charges with their ground state (12 atoms, 72 k-points, further k-points of its own for the field's response): 22 s on 16 vCPUs (AMD EPYC).", "pydefect, finite-size charge corrections, 14 runs: 2 s each on 4 vCPUs, summing to 28 s.", "Its runs, timed or not, include those on the perfect crystal, and the semilocal search for the defect's structures."]}}